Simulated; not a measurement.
{"formula": "V7Ga", "space_group": "I4/mmm", "property": "surface energy and work function", "of": {"face": "(1 0 1)", "terminations": ["V, with V at 0.49 Å, V at 0.95 Å, V at 1.48 Å, V at 2.00 Å, V at 2.47 Å and V at 2.96 Å beneath it as cut", "Ga, with V at 0.52 Å beneath it as cut"]}, "method": {"name": "r²SCAN on a slab", "program": "dft", "known_error": "In our r²SCAN tests on four faces of Fe and Ni, work functions were 0.25 to 1.0 eV too low, and Fe's mean surface energy matched measurement; other magnets' are untested."}, "notes": ["The slab was started in the crystal's magnetic order, and no other was tried at the face.", "The surface stress is rough: in our test on one face of a metal, it went from 0.8 to 1.9 N/m with the mesh and the thickness.", "The moments are sizes, for each element's outermost atoms, however deep those lie. Each is within a sphere whose radius is about 0.4 of its atom's shortest bond, so a change in that bond at the face changes the value by that alone.", "The cut breaks 47.7 V–V (2.55 to 3.18 Å) and 25.7 V–Ga (2.65 to 3.07 Å) bonds per nm², for the two new faces together.", "The slab's two sides differ, so its energy and stress are their means, and any pair of numbers is in the order of the terminations.", "The slab is bare and stoichiometric. A learned potential (PET-OMat) chose its cut and starting positions, from which r²SCAN relaxed it, with its middle held. A reconstruction may have been missed, and no other thickness was tried.", "The remaining notes are on the crystal's structure and ground state.", "r²SCAN can give a metal moments that are too large, or that the real one lacks, and can choose the wrong order."], "caution": "Some of these results are doubtful; see the notes after them.", "values": {"mean_surface_energy_J_per_m2": 2.53, "work_function_eV": [3.91, 4.61], "mean_tensile_surface_stress_averaged_over_directions_N_per_m": 1.3, "outer_atoms_move_out_from_slab_middle_A": [{"V": -0.13}, {"Ga": -0.18}], "moment_within_spheres_of_topmost_atoms_μB": [{"V": 2.02}, {"V": 1.68}], "their_moment_within_spheres_in_the_crystal_μB": [{"V": 1.03}, {"V": 1.03}]}, "structure": {"cell": {"a": 4.246, "c": 12.129}, "sites": [["V", "2a", 0, 0, 0], ["V", "4e", 0, 0, 0.2471], ["V", "8g", 0, 0.5, 0.1309], ["Ga", "2b", 0, 0, 0.5]], "relaxed_in": "r²SCAN", "starting_structure": "a calculated one from the Alexandria database", "slab": {"atoms": 24, "thickness_A": 12.0, "surface_cell": {"a": 4.25, "b": 6.77, "gamma": 108.3}}}, "ground_state": {"method": "r²SCAN", "program": "dft", "energy_above_hull_meV_per_atom": 40, "magnetic_order": "antiferromagnetic"}, "notes_on_the_results": {"notes": ["Those differ slightly, which adds to the error of any difference between the runs, and can by itself fail a check.", "Another cut of this face, which the learned potential puts about as low or lower, wasn't calculated to the end or failed a check.", "The remaining notes are on the crystal's structure and ground state.", "The crystal lies 40 meV per atom above another structure of this formula, one from our own calculations in space group F4_132."]}, "run_times": {"this_property": ["The learned potential PET-OMat, first guess at the structure, which DFT may not use (8 atoms): 8 s on 4 vCPUs (Intel Xeon).", "The learned potential PET-OMat, screening and relaxations of candidate slabs, 3 runs (at most 96 atoms): from 26 s (1 face) to 3.2 min (14 faces) on 16 vCPUs, summing to 4.6 min.", "r²SCAN relaxation in a fixed cell (16 atoms, 81 k-points, spin-polarised, cell with vacuum, 6 steps): 5.0 min on 4 vCPUs (Intel Xeon 6975P-C).", "r²SCAN relaxation in a fixed cell, 2 runs (spin-polarised, cell with vacuum): 8.2 min (24 atoms, 81 k-points, 9 steps) and 11 min (48 atoms, 30 k-points, 7 steps) on 16 vCPUs (Intel Xeon).", "r²SCAN single point, 3 runs (spin-polarised): from 3.7 min (8 atoms, 1,782 k-points) to 8.8 min (8 atoms, 1,859 k-points) on 4 vCPUs (Intel Xeon), summing to 16 min.", "r²SCAN single point, 5 runs (spin-polarised): from 1.9 min (8 atoms, 1,768 k-points) to 11 min (48 atoms, 56 k-points, cell with vacuum) on 16 vCPUs (Intel Xeon), summing to 24 min.", "r²SCAN relaxation in a fixed cell, with its SCF unconverged (32 atoms, 36 k-points, spin-polarised, cell with vacuum): 33 min on 16 vCPUs (Intel Xeon).", "r²SCAN relaxation in a fixed cell (32 atoms, 36 k-points, spin-polarised, cell with vacuum, 6 steps): 66 min on 32 vCPUs (Intel Xeon).", "Together these used 58 vCPU-hours.", "These runs were for 4 cuts of its faces together."]}}